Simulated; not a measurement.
{"formula": "YPdAuSn", "space_group": "F-43m", "property": "plasma frequency and Fermi velocity", "method": {"name": "r²SCAN", "program": "The DFT code and BoltzTraP2 26.3.1", "known_error": "In our tests on 28 metals, its plasma frequencies missed the measured ones by 13% in the median and were mostly too high, most of all in the magnets Fe and FeSn, at 1.7 and 2.6 times the measured."}, "notes": ["BoltzTraP2 interpolated the bands from 104 irreducible k-points. The sums over the Fermi surface are at 300 K, without spin–orbit coupling. The plasma frequency is Drude's, unscreened. All electrons are taken to have one mean free path λ, which isn't calculated. Correlations that make electrons heavier are left out."], "structure": {"cell": {"a": 6.867}, "sites": [["Y", "4a", 0, 0, 0], ["Pd", "4c", 0.25, 0.25, 0.25], ["Au", "4d", 0.75, 0.75, 0.75], ["Sn", "4b", 0.5, 0.5, 0.5]], "relaxed_in": "r²SCAN", "starting_structure": "a calculated one from the Alexandria database"}, "values": {"plasma_frequency_eV": 5.48, "rms_fermi_velocity_1e5_m_per_s": 8.25, "resistivity_times_mean_free_path_1e-16_ohm_m2": 14.2}, "ground_state": {"method": "r²SCAN", "program": "dft", "energy_above_hull_meV_per_atom": 83, "magnetic_order": "none"}, "notes_on_the_results": {"notes": ["On their own k-mesh, these sums have 0.34 states per eV and atom at the Fermi level."]}, "run_times": {"this_property": ["r²SCAN single point with band energies, 3 runs (4 atoms, 8×8×8 k-mesh): from 9 s (bands at 45 k-points) to 22 s (bands at 320 k-points) on 4 vCPUs (AMD EPYC), summing to 42 s.", "BoltzTraP2, band interpolation and Boltzmann transport, 2 runs (4 atoms, 4 bands): 8 s (45 irreducible k-points) and 12 s (104 irreducible k-points) on 4 vCPUs (AMD EPYC).", "Together these used 4.1 vCPU-minutes."]}}